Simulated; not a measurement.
{"formula": "BaSi7N10", "space_group": "Pc", "property": "point defect", "of": {"defect": "Si vacancy", "site": ["Si", "2a", 0.4202, 0.0269, 0.3442]}, "method": {"name": "r²SCAN supercell at one k-point, searched from several starting structures in PBEsol, corrected for its size, and set against HSE06's band edges", "program": "VASP 6.6.1, with our DFT code for the band edges and the permittivity, and pydefect 0.10.1 for the correction", "known_error": "This sort of defect wasn't checked systematically, but donors' levels deeper than 0.1 eV were 0.4 eV from measured ones on average, and anion vacancies' 0.6 eV, and localised holes were up to 0.8 eV too deep; formation energies were 0.5 eV off for Schottky and Frenkel pairs, nearly all in halides, and a like calculation of neutral oxygen vacancies was 0.8 eV off."}, "notes": ["The remaining notes are on the crystal's structure and ground state.", "The gap in r²SCAN is typically 20 to 30% too narrow, by our tests."], "caution": "Some of these results are doubtful; see the notes after them.", "structure": {"cell": {"a": 6.873, "b": 6.718, "c": 9.626, "beta": 106.22}, "sites": [["Ba", "2a", 0.0003, 0.0947, 0.0009], ["Si", "2a", 0.1103, 0.3759, 0.3648], ["Si", "2a", 0.2932, 0.3655, 0.6798], ["Si", "2a", 0.4202, 0.0269, 0.3442], ["Si", "2a", 0.476, 0.3713, 0.9851], ["Si", "2a", 0.603, 0.0276, 0.6563], ["Si", "2a", 0.6635, 0.3814, 0.2888], ["Si", "2a", 0.8508, 0.3939, 0.5996], ["N", "2a", 0.0718, 0.3885, 0.5407], ["N", "2a", 0.2154, 0.159, 0.3417], ["N", "2a", 0.2559, 0.4156, 0.8487], ["N", "2a", 0.3913, 0.1324, 0.6963], ["N", "2a", 0.4616, 0.4629, 0.1487], ["N", "2a", 0.5137, 0.1171, 0.0003], ["N", "2a", 0.6379, 0.1307, 0.307], ["N", "2a", 0.6744, 0.4996, 0.9486], ["N", "2a", 0.8009, 0.1678, 0.6546], ["N", "2a", 0.881, 0.4223, 0.2352]], "relaxed_in": "r²SCAN", "starting_structure": "a calculated one from the Materials Project"}, "values": {"host_band_gap_eV": 5.27, "stable_charges": [4, 3, 2, 1, -2, -3, -4], "further_charges_may_be_stable": true, "transition_levels": [{"charges": "+4/+3", "above_valence_band_eV": 0.12, "below_conduction_band_eV": 5.15}, {"charges": "+3/+2", "above_valence_band_eV": 0.57, "below_conduction_band_eV": 4.71}, {"charges": "+2/+1", "above_valence_band_eV": 1.81, "below_conduction_band_eV": 3.46}, {"charges": "+1/-2", "above_valence_band_eV": 1.99, "below_conduction_band_eV": 3.29}, {"charges": "-2/-3", "above_valence_band_eV": null, "below_conduction_band_eV": null}, {"charges": "-3/-4", "above_valence_band_eV": 3.44, "below_conduction_band_eV": 1.84, "kind": "hole localised at the defect"}], "formation_energy_with_fermi_level_at_valence_band_top_eV": {"+4": 3.54, "+3": 3.67, "+2": 4.23, "+1": 6.04, "0": 8.09, "-1": 10.2, "-2": 12.01, "-3": 14.39, "-4": 17.83}, "formation_energy_with_fermi_level_in_mid_gap_eV": 6.48, "growth_for_these_energies": {"favours_the_defect": "most", "chemical_potentials_from_elements_at_0_K_eV": {"Si": -1.71}, "in_equilibrium_with": ["N₂ gas at 1000 K and 1 bar", "solid Ba₂Si₅N₈ from the Materials Project"]}, "opposite_growth": {"chemical_potentials_from_elements_at_0_K_eV": {"Si": -0.2}, "in_equilibrium_with": ["solid Si₃N₄ from the Materials Project", "solid BaSi₆N₈ from the Materials Project"], "adds_to_formation_energy_eV": 1.51}, "unpaired_electrons": {"+4": 0, "+3": 1, "+2": 0, "+1": 1, "-2": 2, "-3": 1, "-4": 0}, "capture_of_a_carrier": {"charge_before": 1, "captures": "electron", "zero_phonon_line_eV": 3.22, "relaxation_energy_eV": 1.59, "mean_phonon_energy_meV": null, "huang_rhys_factor": null, "classical_barrier_to_nonradiative_capture_eV": null, "emission_peak_if_radiative_eV": 1.63, "emission_width_at_300_K_eV": 0.79}}, "ground_state": {"method": "r²SCAN", "program": "our DFT code", "energy_above_hull_meV_per_atom": 0, "magnetic_order": "none"}, "notes_on_the_results": {"notes": ["Charges from +4 to −4 were calculated, in a supercell of 72 atoms whose images lie 9.6 Å apart. There, at one mean-value k-point, away from Γ, VASP relaxed 80 defect structures with PBEsol, and then, with r²SCAN, the best at each charge that the defect held. A relaxation stops, often at its first step in the second functional, once it is predicted to gain under 4 meV more in the first or 8 meV in the second, and that gain is counted. One that runs out of steps may have up to 50 meV left. The size correction (after Kumagai and Oba) uses a static permittivity of 10.6 to 13.8 by axis. Of three sites it is on the one that is lowest at a charge of −4, by 0.34 and 0.50 eV in PBEsol. Its other charges were started only there, and on another site its levels may differ. Of the seven sites that Si has, only three were calculated.", "Aligned by the mean electrostatic potential, HSE06's valence-band top lies 0.64 eV below r²SCAN's, and its conduction-band bottom 0.17 eV above r²SCAN's, whose gap is 4.46 eV with the supercell's settings. Unless it is said below, a deep level stays put while those edges move, so its depth changes by that edge's shift.", "The level (+1/−2) takes more than one electron at once (negative U), and there the charge 0 lies 0.06 eV higher and −1 lies 0.18 eV higher. The level (−2/−3) isn't settled, since if the localised hole comes out too deep, it comes out too near the valence band. The crossing (−2/−4) doesn't depend on that, and lies 2.91 eV above the valence-band top. At the level (−3/−4) the hole is localised on a single N (one with 2 Ba and 1 Si neighbours). Its energy is taken from the orbital that it empties, in the distorted cell with that orbital filled, since r²SCAN would spread it out, and moves with the valence-band top from r²SCAN to HSE06.", "At a charge of −4, its 4 nearest N (at first 1.66 to 1.78 Å away) move about 0.3 Å outwards. At a charge of −2, with two unpaired electrons and 69% of the atoms' spin on two N, its 4 nearest N (at first 1.66 to 1.78 Å away) move about 0.3 Å outwards. At a charge of +1, with one unpaired electron and 45% of the atoms' spin on one Si, one N atom nearby moves 2.0 Å, into the empty site, and then has 3 N at 1.50 to 1.54 Å. At a charge of +2, one N atom nearby moves 2.0 Å, into the empty site, and then has 3 N at 1.50 to 1.55 Å. At a charge of +3, with one unpaired electron and 45% of the atoms' spin on one N, one N atom nearby moves 2.2 Å, into the empty site, and then has 3 N at 1.41 to 1.47 Å. At a charge of −3 the defect has the localised hole. 73% of its orbital is on one N, with 9% on another N nearby. The first N's bond to Si, of 1.61 Å, lengthens by 0.05 Å, and its 2 bonds to Ba, of 2.49 to 2.60 Å, lengthen by between 0.11 and 0.21 Å.", "At a charge of 0 it or the atoms near it can rearrange, but the best such structure that was found misses being stable by 0.06 eV where it comes nearest: one N atom nearby moves 2.1 Å, into the empty site, and then has 2 N at 1.29 to 1.37 Å.", "At a charge of +1 the defect can capture an electron from the conduction-band bottom, which frees 3.22 eV. The atoms then rearrange, by 12.3 amu^½ Å in mass-weighted distance, and give 1.59 eV to phonons, so the emission peaks at 1.63 eV. Of that relaxation, 0.30 eV is the correction for the cell's size, mostly for the ions' polarisation beyond it. The motion and its forces are only those within the cell. An atom moves by 1.5 Å or more, so that distance is too long if a like site lies nearer. By the forces that set off that motion, the phonons' mean energy is 56 meV, and so the Huang–Rhys factor is 28. That makes the band 0.70 eV wide at half its height in the cold, and 0.79 eV at 300 K. The two states' parabolas cross 0.42 eV up, which is the classical barrier to capture without light. Any error in HSE06's gap passes into these energies. This capture is at the level (+1/0), 2.05 eV above the valence-band top and 3.22 eV below the conduction-band bottom. That isn't among the levels above, since the state at a charge of 0 misses being stable by 0.06 eV where it comes nearest. In that state, one N atom nearby moves 2.1 Å, into the empty site, and then has 2 N at 1.29 to 1.37 Å. One pair of parabolas doesn't describe so long a move, so the phonons' energy, the Huang–Rhys factor and the barrier can't be trusted. The electron is taken from its band's edge, though by this method it first traps itself in this crystal, by perhaps 0.46 eV, which would lower the zero-phonon line by as much. In our tests in GaN, this method's emission peaks were 0.15 to 0.9 eV too low.", "At a charge of −2 or above, the vacancy's holes can bond the anions around it in many ways. So further starting structures brought those anions together, or moved one towards the empty site. The most promising new structures, if any, were also relaxed in r²SCAN, and count where it finds them clearly lower. A still lower one isn't ruled out. That near the valence-band top, and at so high a charge, (+4/+3) may not lie in the gap at all, given the error of the correction for the cell's size.", "By this method a hole also traps itself in the perfect crystal, by 0.48 eV, so no more than the rest of its depth binds it to the defect.", "These numbers aren't settled, and are only for information. Counted from the valence-band top, the runs put the level (−2/−3) at 2.38 eV.", "N₂ is taken as no richer than at 1000 K and 1 bar, and all else is at 0 K. With the Fermi level less than 0.82 eV below the conduction-band bottom its energy is below zero, so it would form until it had pushed the Fermi level back.", "The size correction reaches 3.9 eV, so the energy at a charge of +4 and −4 is less sure. The level (+4/+3) lies inside r²SCAN's own valence band, and would leave the gap if it moved with that edge to HSE06's. The level (+3/+2) lies inside r²SCAN's own valence band, and would leave the gap if it moved with that edge to HSE06's. By this method, the last hole at a charge of +4 and +3 is bound hardly more deeply, if at all, than one that traps itself in the perfect crystal, which gains 0.48 eV with its self-interaction avoided. So it may belong or pass to the host, and those charges may not be stable. Its structure at a charge of +4 isn't described here, and may differ by bonds that are broken or made. Each charge's spin was chosen at a k-point that splits degenerate levels, and in PBEsol unless another came close there, so a higher one may be the true one. At a charge of +1, +2 and +3 it has in effect become N on Si's site beside a vacancy of N. No barrier to that change was calculated, so a plain vacancy may persist, with other levels. Only the nearest neighbours are listed, so longer bonds may be left out. HSE06 often makes so wide a gap too narrow, by a few tenths of an eV or, in the widest, by over 2 eV, so levels may lie further from one edge or both than is given, and one just inside the true gap may be missed. The edges' error also passes into the formation energies of charged states, and of those with a shallow or localised carrier."]}, "run_times": {"this_property": ["Our DFT code, r²SCAN single point (36 atoms, 24 k-points): 26 s on 4 vCPUs (AMD EPYC).", "Our DFT code, HSE06 single point with band energies (36 atoms, 12 k-points, bands at 1 k-point): 98 s on 16 vCPUs (AMD EPYC).", "Our DFT code, r²SCAN single point with band energies (36 atoms, 48 k-points, bands at 4 k-points): 15 s on 16 vCPUs (AMD EPYC).", "Our DFT code, r²SCAN DFPT Γ-point phonons, permittivity and Born charges with their ground state (36 atoms, 24 k-points, further k-points of its own for the field's response): 1.8 min on 16 vCPUs (AMD EPYC).", "pydefect, finite-size charge corrections, 84 runs: 2 to 7 s each on 4 vCPUs, summing to 4.0 min.", "Its runs, timed or not, include those on the perfect crystal, and any on an element, but not those behind its hull of competing phases."]}}